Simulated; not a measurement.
{"formula": "Sr4OBr6", "space_group": "P6_3mc", "property": "band gap under pressure", "method": {"name": "r²SCAN+rVV10, from cells of slightly less and more volume with the shape and atoms relaxed, at 0 K", "program": "dft", "known_error": "In our tests of r²SCAN on nine mostly stiff crystals without moments, the gap's dE/d ln V was on average 1.0 eV from the measured one and its dE/dP 7 meV per GPa, though a soft crystal's error per GPa can be many times that."}, "notes": ["The remaining notes are on the crystal's structure and ground state.", "The gap of a halide in r²SCAN+rVV10 is typically 25 to 35% too narrow, by our tests."], "structure": {"cell": {"a": 9.835, "c": 7.522}, "sites": [["Sr", "2b", "1/3", "2/3", 0], ["Sr", "6c", 0.2002, 0.7998, 0.4135], ["O", "2b", "1/3", "2/3", 0.3138], ["Br", "6c", 0.1372, 0.8628, 0.027], ["Br", "6c", 0.4665, 0.5335, 0.7096]], "relaxed_in": "r²SCAN+rVV10", "starting_structure": "a calculated one from the Materials Project"}, "values": {"gap_slope_with_pressure_meV_per_GPa": 114, "gap_slope_with_log_volume_eV": -4.07, "least_direct_gap_slope_with_log_volume_eV": -4.02, "hydrostatic_bulk_modulus_GPa": 35.8}, "ground_state": {"method": "r²SCAN+rVV10", "program": "dft", "energy_above_hull_meV_per_atom": 0, "band_gap_eV": 5.06, "magnetic_order": "none"}, "notes_on_the_results": {"notes": ["With 2% less and more volume (steps of 0.02 in ln V), and the shape and atoms relaxed, the pressure changes by +0.75 and −0.68 GPa, which is a bulk modulus of 35.8 GPa. Each 1% of volume changes a by 0.30% and c by 0.39%.", "The r²SCAN+rVV10 gap changes by +82 meV when squeezed and by −80 meV when stretched, so dE/d ln V is −4.07 eV and dE/dP is 113.8 meV per GPa.", "The least direct gap changes by +81 meV when squeezed and by −80 meV when stretched, so its dE/d ln V is −4.02 eV and its dE/dP is 112.5 meV per GPa."]}, "run_times": {"this_property": ["r²SCAN+rVV10 relaxation in a fixed cell, 7 runs (22 atoms, 80 k-points): from 11 s (1 step) to 38 s (4 steps) on 16 vCPUs (AMD EPYC), summing to 2.7 min.", "r²SCAN+rVV10 single point with band energies, 3 runs (22 atoms, 3×3×3 k-mesh, bands at 18 k-points): 14 to 16 s each on 16 vCPUs (AMD EPYC), summing to 45 s.", "Together these used 56 vCPU-minutes."]}}